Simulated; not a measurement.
{"formula": "C7H6CuN5", "space_group": "P2_1", "property": "spontaneous polarisation and its reversal", "method": {"name": "r²SCAN+rVV10, with a search for a non-polar structure from which the Berry phase could be followed, at 0 K", "program": "The DFT code, with our own scripts for that search", "known_error": "The error of these figures isn't known, since our tests against measurement counted no such run."}, "notes": ["Of six far references that were found, DFT was given only the nearest two.", "References were sought only in the crystal's primitive cell. An antipolar order that needs a larger cell wasn't tried, and could lie far lower, even below the crystal.", "The search can miss a real ferroelectric, as in our tests it did NaNO₂, which reverses by turning its groups.", "The remaining notes are on the crystal's structure and ground state.", "The gap in r²SCAN+rVV10 is typically 20 to 30% too narrow, by our tests."], "caution": "Some of these results are doubtful; see the notes after them.", "values": {"spontaneous_polarisation_μC_per_cm2": null, "switching_barrier_upper_bound_meV_per_atom": null, "polar_well_depth_upper_bound_meV_per_atom": null, "ideal_switching_field_upper_bound_MV_per_cm": null}, "structure": {"cell": {"a": 8.16, "b": 5.652, "c": 9.114, "beta": 113.54}, "sites": [["Cu", "2a", 0.0972, -0.0012, 0.1234], ["C", "2a", 0.1362, 0.3937, 0.3583], ["C", "2a", 0.2096, 0.2421, 0.5048], ["C", "2a", 0.2668, 0.5325, 0.7291], ["C", "2a", 0.3336, 0.3814, 0.6456], ["C", "2a", 0.3837, 0.6749, 0.8492], ["C", "2a", 0.4349, 0.1603, 0.116], ["C", "2a", 0.4825, 0.8738, 0.3086], ["N", "2a", 0.0161, 0.5008, 0.1136], ["N", "2a", 0.0572, 0.6921, 0.2048], ["N", "2a", 0.0653, 0.3092, 0.2084], ["N", "2a", 0.1324, 0.6296, 0.3592], ["N", "2a", 0.3679, 0.0089, 0.1914], ["H", "2a", 0.0984, 0.1742, 0.5311], ["H", "2a", 0.1248, 0.5375, 0.7011], ["H", "2a", 0.2759, 0.0885, 0.4801], ["H", "2a", 0.3348, 0.7943, 0.9156], ["H", "2a", 0.3379, 0.2691, 0.0237], ["H", "2a", 0.4229, 0.756, 0.3679]], "relaxed_in": "r²SCAN+rVV10", "starting_structure": "a measured one from the Crystallography Open Database"}, "ground_state": {"method": "r²SCAN+rVV10", "program": "dft", "energy_above_hull_meV_per_atom": 249, "magnetic_order": "none"}, "notes_on_the_results": {"notes": ["This run failed a check, so its figures are only in these notes, as calculated, and aren't given as values. The non-polar structure that was found is so distant that, without a firm path to it, it says little of the polar well.", "No polarisation or barrier is given. The reference is a non-polar structure halfway to the reversed crystal, but it has no gap, or one under 0.15 eV, in r²SCAN+rVV10 (whose gaps are usually too narrow). Each atom is taken straight to a nearby place of its kind in the reversed copy, so routes on which a group turns far, and most on which layers slide, aren't tried.", "Relaxed with its symmetry held, the reference has space group C222_1, and came out 336 meV per atom above the crystal.", "With its own axes and origin, it has a = 7.472 Å, b = 16.189 Å and c = 6.75 Å, with Cu at 4b (0, 0.0001, 0.25), C at 4b (0, 0.3199, 0.25), C at 8c (0.067, 0.205, 0.073), C at 8c (0.073, 0.3451, 0.0673), C at 8c (0.1135, 0.2726, 0.9592), N at 4a (0.2987, 0, 0), N at 4a (0.9573, 0, 0), N at 4b (0, 0.2347, 0.25), N at 8c (0.2112, 0.4935, 0.6738), H at 8c (0.0733, 0.1396, 0.042), H at 8c (0.0963, 0.4078, 0.0193) and H at 8c (0.1665, 0.2698, 0.8112).", "The reference lies so high that it says little of how firmly the crystal is polar, and no depth is given for the polar well.", "The search found only far references, which take a large shear, or a shift of over 1.2 Å for some atom or 0.56 Å as a root mean square. A real crystal may well not switch by so long a route."]}, "run_times": {"this_property": ["The learned potential PET-OMat, screening of polarisation-switching paths (38 atoms, 6 paths): 79 s on 4 vCPUs (Intel Xeon).", "r²SCAN+rVV10 relaxation, 6 runs (38 atoms): from 25 s (90 k-points, 8 steps) to 55 s (24 k-points, 27 steps) on 16 vCPUs (AMD EPYC), summing to 4.0 min.", "Together these used 69 vCPU-minutes."]}}